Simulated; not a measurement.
{"formula": "CuCrSe2", "space_group": "R3m", "property": "band gap", "method": {"name": "HSE06, without phonons or spin–orbit coupling", "program": "dft", "known_error": "In our tests on 44 magnetic insulators of 3d metals, HSE06 missed the measured gap, mostly an edge of absorption, by 0.7 eV on average, and was usually too wide."}, "notes": ["Whether the gap is direct is judged in the zone of the magnetic cell, which is twice as large as the crystal's primitive cell and folds its bands.", "HSE06 can open a false gap in a magnetic chalcogenide, pnictide or intermetallic compound of V, Cr, Fe, Co or Ni that is really a metal, or make a real gap far too wide: in one of our tests three times the measured one.", "The remaining notes are on the crystal's structure and ground state.", "r²SCAN can choose the wrong magnetic order, or give one to a crystal that really has none."], "caution": "The crystal's structure or ground state is in some doubt; see the notes after the results.", "structure": {"cell": {"a": 3.725, "c": 19.065}, "sites": [["Cu", "3a", 0, 0, 0], ["Cr", "3a", 0, 0, 0.1433], ["Se", "3a", 0, 0, 0.397], ["Se", "3a", 0, 0, 0.8783]], "relaxed_in": "r²SCAN", "starting_structure": "a measured one from the Crystallography Open Database"}, "values": {"band_gap_eV": 0.94, "gap_type": "indirect", "least_direct_gap_eV": 1.68}, "ground_state": {"method": "r²SCAN", "program": "dft", "energy_above_hull_meV_per_atom": 37, "band_gap_eV": 0.38, "magnetic_order": "antiferromagnetic"}, "notes_on_the_results": {"notes": ["The remaining notes are on the crystal's structure and ground state.", "Learned potentials relaxed some other structures of this formula and put them higher, and DFT didn't calculate them, so one may still be lower."]}, "run_times": {"this_property": ["HSE06 single point with band energies, 2 runs (8 atoms, 64 k-points, bands at 4 k-points, spin-polarised): 69 s to 4.3 min each on 16 vCPUs (AMD EPYC).", "PBEsol+U single point, 6 runs (8 atoms, 16 k-points, spin-polarised): 4 to 7 s each on 4 vCPUs (Intel Xeon), summing to 37 s.", "PBEsol+U search for the lowest filling of the orbitals (8 atoms, 16 k-points, spin-polarised, light settings): 6 s on 4 vCPUs (AMD EPYC).", "Together these used 91 vCPU-minutes."]}}